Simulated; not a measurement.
{"formula": "Ir2ZnB2", "space_group": "I4/mmm", "property": "Seebeck coefficient against doping and temperature", "of": {"carriers": "holes"}, "method": {"name": "Boltzmann equation at a constant relaxation time, on r²SCAN's bands with spin–orbit coupling", "program": "The DFT code and BoltzTraP2 26.3.1", "known_error": "In our tests on six undoped semimetals at 300 K, it had the wrong sign in four, and missed the measured coefficients by 9 to 177 μV/K. In later tests with the DFT code on ScAs and WSi₂, whose bands overlap by over 1 eV, it had the right signs, and missed their small coefficients by up to 7 μV/K. Our only test on a doped crystal whose bands overlap by over 0.1 eV in r²SCAN was Cu₃SbSe₄, which is really a semiconductor, and there it missed measured coefficients by up to 340 μV/K."}, "notes": ["BoltzTraP2 interpolated the bands from 771 k-points that symmetry leaves distinct, and misses further points near the edges by about 4 meV.", "Each mass is that of one parabolic band with as many holes and the same conductivity or Seebeck coefficient. Those are of the holes alone, and count the undoped crystal's own among them.", "The values without an axis are for grains of all orientations side by side.", "While one sign of carrier conducts, the coefficient depends on how the relaxation time changes with energy, and not on its length. The second set of values has scattering in proportion to the density of states, which in doped crystals missed measurements by more, nearly always falling short, and sometimes had the wrong sign. Among undoped semimetals it had the measured sign in CoSi, NbP, NbAs, TaAs and ScAs, but on r²SCAN's bands not in Fe₂VAl.", "Doping only moves the Fermi level in the static crystal's bands, which is crude at 10²¹ per cm³. Phonon drag and polarons are left out, and whether the crystal can be so doped or so heated isn't calculated."], "caution": "Some of these results are doubtful; see the notes after them.", "values": {"net_doping_per_cm3": [1e+18, 1e+19, 1e+20, 1e+21], "seebeck_coefficient_microvolt_per_K": {"300 K": [9, 9, 10, 14], "600 K": [8, 9, 11, 22], "900 K": [7, 8, 9, 23]}, "seebeck_coefficient_with_scattering_by_density_of_states_microvolt_per_K": {"300 K": [22, 22, 20, 21], "600 K": [43, 43, 42, 34], "900 K": [56, 56, 55, 48]}, "seebeck_coefficient_by_axis_microvolt_per_K": {"a": {"300 K": [11, 11, 13, 16], "600 K": [14, 14, 16, 25], "900 K": [15, 15, 17, 28]}, "c": {"300 K": [-35, -35, -35, -38], "600 K": [-82, -82, -81, -76], "900 K": [-119, -119, -119, -118]}}, "conductivity_over_relaxation_time_1e18_per_ohm_m_s": {"300 K": [120, 120, 130, 150], "600 K": [130, 130, 140, 150], "900 K": [150, 150, 150, 160]}, "conductivity_over_relaxation_time_by_axis_1e18_per_ohm_m_s": {"a": {"300 K": [170, 180, 180, 220], "600 K": [190, 190, 190, 220], "900 K": [210, 210, 210, 230]}, "c": {"300 K": [22, 22, 21, 13], "600 K": [23, 23, 22, 14], "900 K": [25, 24, 24, 16]}}, "undoped_seebeck_coefficient_microvolt_per_K": {"300 K": 9, "600 K": 8, "900 K": 7}, "undoped_seebeck_coefficient_with_scattering_by_density_of_states_microvolt_per_K": {"300 K": 22, "600 K": 43, "900 K": 56}, "undoped_seebeck_coefficient_by_axis_microvolt_per_K": {"a": {"300 K": 11, "600 K": 14, "900 K": 15}, "c": {"300 K": -35, "600 K": -82, "900 K": -119}}, "undoped_conductivity_over_relaxation_time_1e18_per_ohm_m_s": {"300 K": 120, "600 K": 130, "900 K": 150}, "undoped_conductivity_over_relaxation_time_by_axis_1e18_per_ohm_m_s": {"a": {"300 K": 170, "600 K": 190, "900 K": 210}, "c": {"300 K": 22, "600 K": 23, "900 K": 25}}, "undoped_carriers_of_each_sign_per_cm3": {"300 K": 4.5e+20, "600 K": 5.9e+20, "900 K": 7.9e+20}, "fermi_level_below_the_valence_band_top_eV": {"300 K": [0.2, 0.2, 0.21, 0.31], "600 K": [0.21, 0.21, 0.22, 0.31], "900 K": [0.23, 0.23, 0.24, 0.32]}, "conductivity_mass_in_electron_masses": {"300 K": [0.14, 0.14, 0.15, 0.22], "600 K": [0.17, 0.17, 0.18, 0.24], "900 K": [0.22, 0.22, 0.22, 0.27]}, "seebeck_mass_in_electron_masses": {"300 K": [0.82, 0.83, 0.83, 0.82], "600 K": [0.86, 0.86, 0.86, 0.81], "900 K": [0.85, 0.85, 0.85, 0.81]}, "highest_power_factor_over_relaxation_time_1e10_W_per_m_K2_s": {"300 K": 3.1, "600 K": 7.5, "900 K": 8.3}, "doping_at_that_power_factor_per_cm3": {"300 K": 1e+21, "600 K": 1e+21, "900 K": 1e+21}, "seebeck_coefficient_at_that_power_factor_microvolt_per_K": {"300 K": 14, "600 K": 22, "900 K": 23}, "overlap_of_these_bands_eV": 0.36}, "structure": {"cell": {"a": 2.967, "c": 12.607}, "sites": [["Ir", "4e", 0, 0, 0.3729], ["Zn", "2a", 0, 0, 0], ["B", "4d", 0, 0.5, 0.25]], "relaxed_in": "r²SCAN", "starting_structure": "a measured one from the Crystallography Open Database"}, "ground_state": {"method": "r²SCAN", "program": "dft", "energy_above_hull_meV_per_atom": 0, "magnetic_order": "none"}, "notes_on_the_results": {"notes": ["The undoped crystal's own electrons and holes change the coefficient by 10 μV/K or more up to 10²¹ per cm³ at 300 K, up to 10²¹ at 600 K and up to 10²¹ at 900 K, and the second set's often at heavier doping and lower temperature too. Those values hang on the overlap, and on giving electrons and holes the same relaxation time. r²SCAN can close a real gap. HSE06 gives these bands no gap.", "The bands have an overlap of 0.36 eV, against an overlap of 0.47 eV without spin–orbit coupling. A narrow gap or an overlap can change much with the method, and these results with it.", "Within 0.3 eV of their top, the valence bands have maxima at a point near k = (0.49, 0.34, 0) (8 valleys). Here k is in the reciprocal axes of the conventional cell. Valleys with a barrier of under 15 meV between them count as one.", "If the real crystal has a gap, even HSE06 may leave it too narrow or closed, since the structure was relaxed without one, which can move the bonds that set it.", "The undoped values hang on the overlap, and the coefficient above all on the assumption that electrons and holes have the same relaxation time.", "The highest power factor is sought among the dopings of 10¹⁷ to 10²¹ per cm³ that give the coefficient the carriers' own sign, and leave the Fermi level within 0.5 eV of the overlap. At 300, 600 and 900 K it is still rising at one of those limits. At 300, 600 and 900 K its coefficient is under 100 μV/K in size, so the carriers' own conduction of heat would leave a poor thermoelectric."]}, "run_times": {"this_property": ["r²SCAN+SOC single point with band energies, 4 runs (5 atoms, 1,125 k-points): from 9 s (bands at 72 k-points) to 12 s (bands at 272 k-points) on 16 vCPUs (AMD EPYC), summing to 44 s.", "BoltzTraP2, band interpolation and Boltzmann transport (5 atoms, 5 bands, 771 irreducible k-points): 59 s on 4 vCPUs (AMD EPYC).", "BoltzTraP2, band interpolation and search for valleys (5 atoms, 5 bands, 771 irreducible k-points): 55 s on 4 vCPUs (AMD EPYC).", "Together these used 19 vCPU-minutes."]}}